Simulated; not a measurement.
{"formula": "NaSbS2", "space_group": "C2/c", "property": "point defect", "of": {"defect": "Na on Sb's site"}, "method": {"name": "r²SCAN supercell at one k-point, searched from several starting structures in PBEsol, corrected for its size, and set against HSE06's band edges", "program": "VASP 6.6.1, with our DFT code for the band edges and the permittivity, and pydefect 0.10.1 for the correction", "known_error": "This sort of defect wasn't checked systematically, but donors' levels deeper than 0.1 eV were 0.4 eV from measured ones on average, and anion vacancies' 0.6 eV; formation energies were 0.5 eV off for Schottky and Frenkel pairs, nearly all in halides, and a like calculation of neutral oxygen vacancies was 0.8 eV off."}, "notes": ["Charges from 0 to −2 were calculated, in a supercell of 48 atoms whose images lie 10.8 Å apart. There, at one mean-value k-point, away from Γ, VASP relaxed nine defect structures with PBEsol, and then, with r²SCAN, the best at each charge that the defect held. A relaxation stops, often at its first step in the second functional, once it is predicted to gain under 4 meV more in the first or 8 meV in the second, and that gain is counted. One that runs out of steps may have up to 50 meV left. The size correction (after Kumagai and Oba) uses a static permittivity of 9 to 54 by axis.", "This Na has no valence electron left to give once the defect's charge is −2, so at 0 the further holes are on the host's atoms. Only the nearest neighbours are listed, so longer bonds may be left out.", "The remaining notes are on the crystal's structure and ground state.", "The gap in r²SCAN is typically 20 to 30% too narrow, by our tests."], "caution": "Some of these results are doubtful; see the notes after them.", "structure": {"cell": {"a": 8.285, "b": 8.328, "c": 6.863, "beta": 124.58}, "sites": [["Na", "4e", 0, 0.1343, 0.25], ["Sb", "4e", 0, 0.6015, 0.25], ["S", "8f", 0.2213, 0.4114, 0.2407]], "relaxed_in": "r²SCAN", "starting_structure": "a measured one from the Crystallography Open Database"}, "values": {"host_band_gap_eV": 1.57, "stable_charges": [0, -2], "further_charges_may_be_stable": true, "transition_levels": [{"charges": "0/-2", "above_valence_band_eV": 0.13, "below_conduction_band_eV": 1.45}], "formation_energy_with_fermi_level_at_valence_band_top_eV": {"0": 0.71, "-2": 0.96}, "formation_energy_with_fermi_level_in_mid_gap_eV": -0.61, "growth_for_these_energies": {"favours_the_defect": "most", "chemical_potentials_from_elements_at_0_K_eV": {"Na": -1.98, "Sb": -0.92}, "in_equilibrium_with": ["solid Na₃SbS₄"]}, "opposite_growth": {"chemical_potentials_from_elements_at_0_K_eV": {"Na": -2.22, "Sb": 0.0}, "in_equilibrium_with": ["elemental Sb", "solid Sb₂S₃ from the Materials Project"], "adds_to_formation_energy_eV": 1.16}}, "ground_state": {"method": "r²SCAN", "program": "our DFT code", "energy_above_hull_meV_per_atom": 0, "magnetic_order": "none"}, "notes_on_the_results": {"notes": ["Aligned by the mean electrostatic potential, HSE06's valence-band top lies 0.24 eV below r²SCAN's, and its conduction-band bottom 0.16 eV above r²SCAN's, whose gap is 1.18 eV with the supercell's settings. These values leave out spin–orbit coupling, which narrows the ground state's gap by 0.05 eV. Unless it is said below, a deep level stays put while those edges move, so its depth changes by that edge's shift.", "The level (0/−2) takes more than one electron at once, but there the charge −1 lies 0.05 eV higher by a hydrogen-like estimate, so near that a negative U isn't shown.", "At a charge of −2, it has 5 S at 2.73 to 3.26 Å, where Sb had 5 S at 2.45 to 3.44 Å. At a charge of 0, it has 6 S at 2.74 to 2.96 Å, where Sb had 4 S at 2.45 to 2.78 Å, and lies 0.7 Å off the site, and 2 S atoms have moved 0.8 to 0.9 Å off their sites, and two S have formed a bond of 2.09 Å.", "No run was made at a positive charge, since the search stops where PBEsol shows no level of the defect's own for more holes, so such a state isn't ruled out.", "With the Fermi level less than 1.09 eV below the conduction-band bottom its energy is below zero, so it would form until it had pushed the Fermi level back.", "The remaining notes are on the crystal's structure and ground state.", "The crystal's relaxation began in space group P-1 with 8 atoms in the primitive cell, and ended within 0.03 Å of the higher symmetry of space group C2/c."]}, "run_times": {"this_property": ["Our DFT code, r²SCAN single point, 2 runs (8 atoms): 5 s (4×4×4 k-mesh) and 21 s (240 k-points) on 4 vCPUs (Intel Xeon 6975P-C).", "Our DFT code, r²SCAN single point with band energies, 2 runs (8 atoms): 7 s (100 k-points, bands at 4 k-points) and 15 s (4×4×4 k-mesh, bands at 198 k-points) on 4 vCPUs (Intel Xeon 6975P-C).", "Our DFT code, HSE06 single point with band energies (8 atoms, 100 k-points, bands at 2 k-points): 1.7 min on 16 vCPUs (AMD EPYC).", "Our DFT code, r²SCAN DFPT Γ-point phonons, permittivity and Born charges with their ground state (8 atoms, 150 k-points, 448-point k-mesh for the density and further k-points of its own for the field's response): 2.0 min on 16 vCPUs (AMD EPYC).", "pydefect, finite-size charge corrections, 7 runs: 2 to 4 s each on 4 vCPUs (AMD EPYC), summing to 20 s.", "Its runs, timed or not, include those on the perfect crystal, and any on an element, but not those behind its hull of competing phases."]}}